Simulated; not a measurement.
{"formula": "Ag9ZnIn2", "space_group": "P4/mmm", "property": "Bader charges", "method": {"name": "r²SCAN, with Bader's analysis of the density", "program": "our DFT code", "known_error": "In our tests on over 100 crystals, our DFT code's and VASP's mean charges of an element differed by 0.01 e in the median, and by about 0.3 e at most, in perchlorates, where our DFT code's match a calculation with all the electrons."}, "notes": ["Sites are numbered by element in the order of the structure's list, and are given only where an element's atoms differ by 0.05 e or more.", "A Bader charge is not an oxidation state: in a salt it's usually smaller, and in an alloy it also counts how the atoms share the space.", "Our own script averages the atoms' charges, and gives any maximum of the density on a bond between two like atoms of a non-metal or metalloid to those atoms.", "Electrons between the atoms, as in an electride, count as an atom's unless the density has a maximum there."], "values": {"mean_charges_e": {"Ag": -0.13, "Zn": 0.32, "In": 0.44}, "charges_of_unlike_sites_e": {"Ag1": -0.09, "Ag2": -0.15, "Ag3": -0.15, "Ag4": -0.13}, "mean_basin_volumes_Å3": {"Ag": 18.0, "Zn": 14.0, "In": 18.3}}, "structure": {"cell": {"a": 4.171, "c": 12.234}, "sites": [["Ag", "1a", 0, 0, 0], ["Ag", "2e", 0, 0.5, 0.5], ["Ag", "2g", 0, 0, 0.3277], ["Ag", "4i", 0, 0.5, 0.1569], ["Zn", "1c", 0.5, 0.5, 0], ["In", "2h", 0.5, 0.5, 0.3289]], "relaxed_in": "r²SCAN", "starting_structure": "a calculated one from the Alexandria database"}, "ground_state": {"method": "r²SCAN", "program": "our DFT code", "energy_above_hull_meV_per_atom": 17, "magnetic_order": "none"}, "run_times": {"this_property": ["Our DFT code, r²SCAN single point with Bader charges (12 atoms, 432 k-points): 41 s on 4 vCPUs (Intel Xeon)."]}}